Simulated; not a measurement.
{"formula": "Hf2V3Fe", "space_group": "R-3m", "property": "relaxed structure and formation energy", "method": {"name": "r²SCAN", "program": "dft", "known_error": "On magnetic metals in our tests, it missed measured formation enthalpies by 0.08 eV per atom and volumes by 2% on average. Its competing phases and elements may have used any of our builds. Put on one zero, their energies agreed within 0.13 meV per atom in nine of ten, but about one magnetic run in fifty ended in another state."}, "notes": ["A learned potential took the relaxation's first steps, and DFT finished it. No distortion of lower symmetry was looked for, except any that an order of spins or orbitals brings, so the crystal may be unstable against one.", "The values with spin–orbit coupling rest on a further run, with no atom moved and the spins started along c. All the others leave it out.", "The hull is built from a list of measured and predicted phases of these elements, in the same method. Most of those were relaxed by a learned potential and then loosely by DFT, which in a few left the potential's cell as it was.", "In our tests the cohesive energies of 22 transition metals missed by 0.4 eV per atom on average, and a compound carries its elements' errors in proportion.", "The states at the Fermi level are averaged over about 0.1 eV.", "The formation energy is relative to hcp Hf, bcc V and ferromagnetic bcc Fe.", "r²SCAN puts the magnetic metals Cr, Fe and Co too low in energy beside many of their compounds, so one that has been made can seem unstable, most of all where that element is among its competing phases. In our tests, the formation energies of CoSb, Co₂P, Zr₂Co, HfCo₂, FeGe, FeSi and Cr₃Si lay about 0.1 to 0.2 eV per atom above measured ones, but those of Pt's alloys with Cr or Fe (CrPt₃, FePt, FePt₃ and Fe₃Pt) lay about as far below.", "r²SCAN can give a metal moments that are too large, or that the real one lacks, and can choose the wrong order."], "caution": "Some of these results are doubtful; see the notes after them.", "values": {"formation_energy_eV_per_atom": -0.099, "energy_above_hull_meV_per_atom": 0, "cohesive_energy_eV_per_atom": 5.33, "band_gap_eV": 0.0, "states_at_fermi_level_per_eV_per_atom": 0.95, "unenhanced_sommerfeld_coefficient_mJ_per_K2_per_mol_of_atoms": 2.24, "density_g_per_cm3": 9.99, "volume_Å3_per_atom": 15.66, "magnetic_order": "ferrimagnetic", "kind_of_order_is_decided_in_this_method": false, "net_moment_μB_per_formula_unit": 0.69, "formation_energy_with_spin_orbit_eV_per_atom": -0.104, "band_gap_with_spin_orbit_eV": 0.0, "states_at_fermi_level_with_spin_orbit_per_eV_per_atom": 0.95, "dimensions_of_bonding": 3, "is_polar": false, "nearest_neighbours_Å": {"V–Fe": 2.51, "Hf–V": 2.93}, "neighbours": {"Hf": "9 V (3 at 2.93 and 6 at 3.01 Å), 3 Fe at 3.03 Å and 4 Hf (1 at 3.04 and 3 at 3.15 Å)", "V": "2 Fe at 2.51 Å, 4 V at 2.59 Å and 6 Hf (2 at 2.93 and 4 at 3.01 Å) [icosahedron]", "Fe": "6 V at 2.51 Å and 6 Hf at 3.03 Å [icosahedron]"}, "lowest_mixture_of_other_formulas": [{"formula": "Hf3V4Fe2", "space_group": "P-1", "share_of_atoms": 0.75, "formation_energy_eV_per_atom": -0.122, "structure_is_by_analogy": true}, {"formula": "V", "share_of_atoms": 0.167}, {"formula": "Hf", "share_of_atoms": 0.083}], "energy_above_that_mixture_meV_per_atom": -7}, "structure": {"cell": {"a": 5.186, "c": 12.108}, "sites": [["Hf", "6c", 0, 0, 0.3744], ["V", "9d", 0.5, 0, 0.5], ["Fe", "3a", 0, 0, 0]], "relaxed_in": "r²SCAN", "before_relaxation": {"source": "a calculated one from the Alexandria database", "space_group": "R-3m", "cell": {"a": 5.164, "c": 12.148}, "sites": [["Hf", "6c", 0, 0, 0.3742], ["V", "9d", 0.5, 0, 0.5], ["Fe", "3a", 0, 0, 0]]}}, "notes_on_the_results": {"notes": ["Learned potentials relaxed some other structures of this formula and put them higher, and DFT didn't calculate them, so one may still be lower. The nearest is in space group P6_3/mmc, and is estimated to lie about 25 meV per atom higher.", "The relaxed crystal is itself among the listed phases, one built by analogy with a form of Zr₂V₃Fe.", "The magnetic order is undecided, since the lowest states are too close to rank with confidence."]}, "run_times": {"relaxation_and_ground_state": ["The learned potential PET-OMat, first guess at the structure, which DFT may not use (6 atoms): 12 s on 4 vCPUs (AMD EPYC).", "r²SCAN single point, 3 runs (6 atoms, spin-polarised): from 17 s (98 k-points) to 51 s (400 k-points, light settings) on 4 vCPUs (AMD EPYC), summing to 2.0 min.", "r²SCAN relaxation, 4 runs (spin-polarised): from 14 s (6 atoms, 7×7×7 k-mesh, 8 steps) to 39 s (12 atoms, 240 k-points, 5 steps) on 16 vCPUs (AMD EPYC), summing to 90 s.", "r²SCAN single point, 12 runs: from 7 s (6 atoms, 7×7×7 k-mesh, light settings) to 1.7 min (12 atoms, 200 k-points, spin-polarised, light settings) on 4 vCPUs (AMD EPYC), summing to 5.3 min.", "r²SCAN single point, 8 runs (12 atoms, spin-polarised): from 17 s to 50 s (both of those: 512 k-points) on 16 vCPUs (AMD EPYC), summing to 3.8 min.", "r²SCAN single point with band energies (6 atoms, 1,024 k-points, bands at 247 k-points, spin-polarised): 25 s on 16 vCPUs (AMD EPYC).", "r²SCAN single point with density of states (6 atoms, 6×6×6 k-mesh, 12×12×12 k-mesh for the density of states, spin-polarised): 22 s on 16 vCPUs (AMD EPYC).", "r²SCAN+SOC single point with density of states (6 atoms, 6×6×6 k-mesh, 12×12×12 k-mesh for the density of states): 14 s on 16 vCPUs (AMD EPYC).", "Together these used 2.2 vCPU-hours."]}}